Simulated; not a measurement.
{"material": "amorphous Al₀.₉Ti₀.₁O₁.₅₅ on GaN", "family": "amorphous insulators on GaN and silicon carbide", "design": {"channel": "GaN", "host": "Al", "guest": "Ti", "share": 0.1, "nitrogen": 0}, "what": "one periodic stack of amorphous Al₀.₉Ti₀.₁O₁.₅₅ and GaN(0001), with two interfaces", "formula": "Al44Ga120Ti5H18N120O85", "method": "Quenched from the melt with the learned potential PET-MAD, and partly relaxed in r²SCAN with the channel's inner planes held. The barriers use this stack's line-up, HSE06 edges for the channel, and dielectric-dependent PBE0 edges for the vibrating glass. The channel is two mirrored halves, whose backs are capped with hydrogen and face each other across a gap.", "check_against_measurements": {"summary": "Barriers for holes were compared with 18 photoemission values from three groups, mostly of simple oxides on GaN. A change of insulator within one group's values was 0.63 eV off, against 1.03 eV for predicting no change, but among the metal oxides alone it was hardly better than predicting no change. Barriers for electrons failed the same check (1.6 eV off, no better than no change), and oxynitrides, the interface's own dipole and the other properties are unchecked.", "properties": {"barrier for holes": {"bar": "missed, with an error in a change of 0.63 eV, where 0.5 was allowed and predicting no change gives 1.03", "least_change_taken_as_resolved": "0.65 eV"}}, "failed": {"barrier for electrons": "an error in a change of 1.63 eV, against a bar of 0.50 and 1.60 for predicting no change"}}, "known_limit": "Against 12 measured cases on GaN and SiC, ten of this method's conduction edges were within about 0.8 eV, as often high as low. MgO's was about 3 eV too low, and that of an oxide of Al and Ti 1.5 eV too high. So a change in the barrier for electrons between insulators was no better than predicting none.", "caveats": ["By our own rule, a cell is partly crystallised if its cations' strongest Bragg peak is over half a perfect crystal's. Glassy ones have 0.15 to 0.4 of it, and some lie between.", "The hybrid's gaps of these glasses can miss those of real films by about 2 eV either way. Silica's is 9.9 eV against a measured 8.9 (Afanas'ev and Stesmans, 2000), and MgO's barriers on GaN are 2.3 eV for holes and 0.1 for electrons, against a measured 1.2 and 2.8 (Supardan and colleagues, 2019)."], "why_null": "On GaN, this method put the conduction edge about 3 eV too low for MgO, and 1.5 eV too high for an oxide of Al and Ti, so it gives no barrier for electrons for insulators like those.", "against_photoemission": "This very pair wasn't compared. In the check's Al₂O₃ on GaN, the insulator's conduction edge over the channel's valence edge is 0.13 eV above the median of 3 series of measurements (whose values span 0.8 eV), and the barrier for holes is within 0.1 eV of the median of 2 series of measurements (whose values span 0.8 eV). This design may miss by another amount.", "quench_ps": 13.8, "partly_crystallised": false, "strongest_bragg_peak_of_the_cations": 0.19, "barriers_ev": {"electrons": null, "holes": 1.936}, "r2scan_gap_at_one_k_point_ev": 2.366, "largest_force_left_ev_angstrom": 0.111, "structure_from_learned_potential": {"lattice_angstrom": [[9.567, 5.524, 0.0], [-9.567, 5.524, 0.0], [0.0, 0.0, 45.752]], "sites_fractional": [["Ga", 0.002, 0.5047, 0.6133], ["Ga", 0.1693, 0.8379, 0.6118], ["Ga", 0.9986, 0.0039, 0.613], ["Ga", 0.1669, 0.3385, 0.6136], ["Ga", 0.3384, 0.6734, 0.6163], ["Ga", 0.336, 0.1726, 0.6117], ["Ga", 0.5082, 0.5048, 0.6131], ["Ga", 0.6679, 0.8358, 0.6124], ["Ga", 0.4982, 0.001, 0.6123], ["Ga", 0.6674, 0.3342, 0.6127], ["Ga", 0.8337, 0.6689, 0.6125], ["Ga", 0.8288, 0.1629, 0.6139], ["N", 0.1716, 0.6707, 0.5996], ["N", 0.3331, 0.0037, 0.5985], ["N", 0.1678, 0.1706, 0.5994], ["N", 0.338, 0.5054, 0.6011], ["N", 0.5015, 0.8368, 0.5992], ["N", 0.5022, 0.3362, 0.5982], ["N", 0.6698, 0.6707, 0.5983], ["N", 0.8333, 0.0022, 0.5983], ["N", 0.666, 0.1675, 0.5988], ["N", 0.8329, 0.5015, 0.5994], ["N", 0.0013, 0.8373, 0.5994], ["N", 0.9959, 0.3341, 0.6002], ["Ga", 0.1681, 0.6671, 0.5568], ["Ga", 0.3335, 0.0005, 0.556], ["Ga", 0.1666, 0.1671, 0.5566], ["Ga", 0.3343, 0.5013, 0.5575], ["Ga", 0.4999, 0.8333, 0.5567], ["Ga", 0.5005, 0.3339, 0.5561], ["Ga", 0.6671, 0.6672, 0.5561], ["Ga", 0.8331, 0.0003, 0.5562], ["Ga", 0.6669, 0.1667, 0.5564], ["Ga", 0.8332, 0.5001, 0.5566], ["Ga", 0.0, 0.834, 0.5565], ["Ga", 0.9989, 0.333, 0.557], ["N", 0.0, 0.5, 0.5425], ["N", 0.1667, 0.8333, 0.5425], ["N", 0.0, 0.0, 0.5425], ["N", 0.1667, 0.3333, 0.5425], ["N", 0.3333, 0.6667, 0.5425], ["N", 0.3333, 0.1667, 0.5425], ["N", 0.5, 0.5, 0.5425], ["N", 0.6667, 0.8333, 0.5425], ["N", 0.5, 0.0, 0.5425], ["N", 0.6667, 0.3333, 0.5425], ["N", 0.8333, 0.6667, 0.5425], ["N", 0.8333, 0.1667, 0.5425], ["Ga", 0.0, 0.5, 0.4997], ["Ga", 0.1667, 0.8333, 0.4997], ["Ga", 0.0, 0.0, 0.4997], ["Ga", 0.1667, 0.3333, 0.4997], ["Ga", 0.3333, 0.6667, 0.4997], ["Ga", 0.3333, 0.1667, 0.4997], ["Ga", 0.5, 0.5, 0.4997], ["Ga", 0.6667, 0.8333, 0.4997], ["Ga", 0.5, 0.0, 0.4997], ["Ga", 0.6667, 0.3333, 0.4997], ["Ga", 0.8333, 0.6667, 0.4997], ["Ga", 0.8333, 0.1667, 0.4997], ["N", 0.1667, 0.6667, 0.4857], ["N", 0.3333, 1.0, 0.4857], ["N", 0.1667, 0.1667, 0.4857], ["N", 0.3333, 0.5, 0.4857], ["N", 0.5, 0.8333, 0.4857], ["N", 0.5, 0.3333, 0.4857], ["N", 0.6667, 0.6667, 0.4857], ["N", 0.8333, 1.0, 0.4857], ["N", 0.6667, 0.1667, 0.4857], ["N", 0.8333, 0.5, 0.4857], ["N", 0.0, 0.8333, 0.4857], ["N", 1.0, 0.3333, 0.4857], ["Ga", 0.1667, 0.6667, 0.443], ["Ga", 0.3333, 1.0, 0.443], ["Ga", 0.1667, 0.1667, 0.443], ["Ga", 0.3333, 0.5, 0.443], ["Ga", 0.5, 0.8333, 0.443], ["Ga", 0.5, 0.3333, 0.443], ["Ga", 0.6667, 0.6667, 0.443], ["Ga", 0.8333, 1.0, 0.443], ["Ga", 0.6667, 0.1667, 0.443], ["Ga", 0.8333, 0.5, 0.443], ["Ga", 0.0, 0.8333, 0.443], ["Ga", 1.0, 0.3333, 0.443], ["N", 0.0, 0.5, 0.429], ["N", 0.1667, 0.8333, 0.429], ["N", 0.0, 0.0, 0.429], ["N", 0.1667, 0.3333, 0.429], ["N", 0.3333, 0.6667, 0.429], ["N", 0.3333, 0.1667, 0.429], ["N", 0.5, 0.5, 0.429], ["N", 0.6667, 0.8333, 0.429], ["N", 0.5, 0.0, 0.429], ["N", 0.6667, 0.3333, 0.429], ["N", 0.8333, 0.6667, 0.429], ["N", 0.8333, 0.1667, 0.429], ["Ga", 0.0, 0.5, 0.3862], ["Ga", 0.1667, 0.8333, 0.3862], ["Ga", 0.0, 0.0, 0.3862], ["Ga", 0.1667, 0.3333, 0.3862], ["Ga", 0.3333, 0.6667, 0.3862], ["Ga", 0.3333, 0.1667, 0.3862], ["Ga", 0.5, 0.5, 0.3862], ["Ga", 0.6667, 0.8333, 0.3862], ["Ga", 0.5, 0.0, 0.3862], ["Ga", 0.6667, 0.3333, 0.3862], ["Ga", 0.8333, 0.6667, 0.3862], ["Ga", 0.8333, 0.1667, 0.3862], ["N", 0.1667, 0.6667, 0.3722], ["N", 0.3333, 1.0, 0.3722], ["N", 0.1667, 0.1667, 0.3722], ["N", 0.3333, 0.5, 0.3722], ["N", 0.5, 0.8333, 0.3722], ["N", 0.5, 0.3333, 0.3722], ["N", 0.6667, 0.6667, 0.3722], ["N", 0.8333, 1.0, 0.3722], ["N", 0.6667, 0.1667, 0.3722], ["N", 0.8333, 0.5, 0.3722], ["N", 0.0, 0.8333, 0.3722], ["N", 1.0, 0.3333, 0.3722], ["H", 0.3333, 1.0, 0.3499], ["H", 0.1667, 0.1667, 0.3499], ["H", 0.3333, 0.5, 0.3499], ["H", 0.5, 0.8333, 0.3499], ["H", 0.6667, 0.6667, 0.3499], ["H", 0.6667, 0.1667, 0.3499], ["H", 0.8333, 0.5, 0.3499], ["H", 0.0, 0.8333, 0.3499], ["H", 1.0, 0.3333, 0.3499], ["Ga", 0.9967, 0.497, 0.0009], ["Ga", 0.1671, 0.833, 0.0024], ["Ga", 0.9985, 0.0018, 0.9988], ["Ga", 0.1651, 0.329, 0.9976], ["Ga", 0.3334, 0.6673, 0.0008], ["Ga", 0.3326, 0.1669, 0.0018], ["Ga", 0.4967, 0.4967, 0.9988], ["Ga", 0.6681, 0.8326, 0.0003], ["Ga", 0.4986, 0.0031, 0.999], ["Ga", 0.6654, 0.3329, 0.9997], ["Ga", 0.8342, 0.6706, 0.0008], ["Ga", 0.8327, 0.1664, 0.0004], ["N", 0.1657, 0.6637, 0.0145], ["N", 0.3331, 0.9998, 0.0146], ["N", 0.1648, 0.1648, 0.0141], ["N", 0.3295, 0.4981, 0.0132], ["N", 0.5014, 0.8367, 0.0132], ["N", 0.5007, 0.3346, 0.0141], ["N", 0.6643, 0.6641, 0.014], ["N", 0.8314, 0.9992, 0.0141], ["N", 0.6646, 0.1654, 0.0139], ["N", 0.8303, 0.5003, 0.0142], ["N", 0.0025, 0.838, 0.0146], ["N", 0.002, 0.3334, 0.0138], ["Ga", 0.1665, 0.6657, 0.0572], ["Ga", 0.3338, 0.0002, 0.0571], ["Ga", 0.1658, 0.1663, 0.0566], ["Ga", 0.3324, 0.499, 0.0562], ["Ga", 0.5008, 0.8344, 0.0565], ["Ga", 0.5008, 0.3343, 0.0567], ["Ga", 0.6661, 0.6659, 0.0566], ["Ga", 0.8333, 0.9999, 0.0567], ["Ga", 0.6664, 0.1664, 0.0565], ["Ga", 0.8326, 0.4999, 0.0567], ["Ga", 0.0003, 0.8347, 0.0569], ["Ga", 0.0011, 0.3334, 0.0564], ["N", 0.0, 0.5, 0.0708], ["N", 0.1667, 0.8333, 0.0708], ["N", 0.0, 0.0, 0.0708], ["N", 0.1667, 0.3333, 0.0708], ["N", 0.3333, 0.6667, 0.0708], ["N", 0.3333, 0.1667, 0.0708], ["N", 0.5, 0.5, 0.0708], ["N", 0.6667, 0.8333, 0.0708], ["N", 0.5, 0.0, 0.0708], ["N", 0.6667, 0.3333, 0.0708], ["N", 0.8333, 0.6667, 0.0708], ["N", 0.8333, 0.1667, 0.0708], ["Ga", 0.0, 0.5, 0.1135], ["Ga", 0.1667, 0.8333, 0.1135], ["Ga", 0.0, 0.0, 0.1135], ["Ga", 0.1667, 0.3333, 0.1135], ["Ga", 0.3333, 0.6667, 0.1135], ["Ga", 0.3333, 0.1667, 0.1135], ["Ga", 0.5, 0.5, 0.1135], ["Ga", 0.6667, 0.8333, 0.1135], ["Ga", 0.5, 0.0, 0.1135], ["Ga", 0.6667, 0.3333, 0.1135], ["Ga", 0.8333, 0.6667, 0.1135], ["Ga", 0.8333, 0.1667, 0.1135], ["N", 0.1667, 0.6667, 0.1275], ["N", 0.3333, 1.0, 0.1275], ["N", 0.1667, 0.1667, 0.1275], ["N", 0.3333, 0.5, 0.1275], ["N", 0.5, 0.8333, 0.1275], ["N", 0.5, 0.3333, 0.1275], ["N", 0.6667, 0.6667, 0.1275], ["N", 0.8333, 1.0, 0.1275], ["N", 0.6667, 0.1667, 0.1275], ["N", 0.8333, 0.5, 0.1275], ["N", 0.0, 0.8333, 0.1275], ["N", 1.0, 0.3333, 0.1275], ["Ga", 0.1667, 0.6667, 0.1703], ["Ga", 0.3333, 1.0, 0.1703], ["Ga", 0.1667, 0.1667, 0.1703], ["Ga", 0.3333, 0.5, 0.1703], ["Ga", 0.5, 0.8333, 0.1703], ["Ga", 0.5, 0.3333, 0.1703], ["Ga", 0.6667, 0.6667, 0.1703], ["Ga", 0.8333, 1.0, 0.1703], ["Ga", 0.6667, 0.1667, 0.1703], ["Ga", 0.8333, 0.5, 0.1703], ["Ga", 0.0, 0.8333, 0.1703], ["Ga", 1.0, 0.3333, 0.1703], ["N", 0.0, 0.5, 0.1843], ["N", 0.1667, 0.8333, 0.1843], ["N", 0.0, 0.0, 0.1843], ["N", 0.1667, 0.3333, 0.1843], ["N", 0.3333, 0.6667, 0.1843], ["N", 0.3333, 0.1667, 0.1843], ["N", 0.5, 0.5, 0.1843], ["N", 0.6667, 0.8333, 0.1843], ["N", 0.5, 0.0, 0.1843], ["N", 0.6667, 0.3333, 0.1843], ["N", 0.8333, 0.6667, 0.1843], ["N", 0.8333, 0.1667, 0.1843], ["Ga", 0.0, 0.5, 0.2271], ["Ga", 0.1667, 0.8333, 0.2271], ["Ga", 0.0, 0.0, 0.2271], ["Ga", 0.1667, 0.3333, 0.2271], ["Ga", 0.3333, 0.6667, 0.2271], ["Ga", 0.3333, 0.1667, 0.2271], ["Ga", 0.5, 0.5, 0.2271], ["Ga", 0.6667, 0.8333, 0.2271], ["Ga", 0.5, 0.0, 0.2271], ["Ga", 0.6667, 0.3333, 0.2271], ["Ga", 0.8333, 0.6667, 0.2271], ["Ga", 0.8333, 0.1667, 0.2271], ["N", 0.1667, 0.6667, 0.2411], ["N", 0.3333, 1.0, 0.2411], ["N", 0.1667, 0.1667, 0.2411], ["N", 0.3333, 0.5, 0.2411], ["N", 0.5, 0.8333, 0.2411], ["N", 0.5, 0.3333, 0.2411], ["N", 0.6667, 0.6667, 0.2411], ["N", 0.8333, 1.0, 0.2411], ["N", 0.6667, 0.1667, 0.2411], ["N", 0.8333, 0.5, 0.2411], ["N", 0.0, 0.8333, 0.2411], ["N", 1.0, 0.3333, 0.2411], ["H", 0.3333, 1.0, 0.2633], ["H", 0.1667, 0.1667, 0.2633], ["H", 0.3333, 0.5, 0.2633], ["H", 0.5, 0.8333, 0.2633], ["H", 0.6667, 0.6667, 0.2633], ["H", 0.6667, 0.1667, 0.2633], ["H", 0.8333, 0.5, 0.2633], ["H", 0.0, 0.8333, 0.2633], ["H", 1.0, 0.3333, 0.2633], ["O", 0.4968, 0.6652, 0.9082], ["Al", 0.517, 0.3384, 0.6677], ["O", 0.4387, 0.8697, 0.8171], ["O", 0.9226, 0.1252, 0.7006], ["O", 0.6955, 0.1663, 0.8044], ["O", 0.3508, 0.18, 0.9617], ["Al", 0.3576, 0.3859, 0.8338], ["Al", 0.8281, 0.3306, 0.9414], ["Al", 0.3046, 0.5798, 0.7488], ["O", 0.6294, 0.9451, 0.7], ["Al", 0.791, 0.7907, 0.7308], ["Al", 0.1342, 0.7256, 0.8832], ["Al", 0.6409, 0.0641, 0.7315], ["O", 0.8152, 0.8464, 0.6951], ["O", 0.9298, 0.2861, 0.9143], ["Al", 0.8385, 0.2482, 0.8314], ["Al", 0.1061, 0.1696, 0.8726], ["Al", 0.0962, 0.1987, 0.7932], ["O", 0.7111, 0.2957, 0.8555], ["Al", 0.0542, 0.4521, 0.7933], ["Al", 0.5313, 0.0224, 0.7898], ["Al", 0.2575, 0.2725, 0.7354], ["Al", 0.8637, 0.599, 0.7321], ["O", 0.7725, 0.1154, 0.6534], ["O", 0.5776, 0.9345, 0.7627], ["Ti", 0.0149, 0.6931, 0.6698], ["Al", 0.8446, 0.6063, 0.8969], ["O", 0.364, 0.7105, 0.6554], ["O", 0.3475, 0.6669, 0.8583], ["O", 0.7788, 0.106, 0.8573], ["O", 0.6661, 0.8014, 0.9593], ["O", 0.7159, 0.5515, 0.8273], ["O", 0.3578, 0.699, 0.7193], ["O", 0.956, 0.0108, 0.8596], ["Ti", 0.6227, 0.1104, 0.877], ["O", 0.7131, 0.7932, 0.7983], ["O", 0.1341, 0.4976, 0.7601], ["Al", 0.6416, 0.4082, 0.8523], ["O", 0.3608, 0.1823, 0.6527], ["Al", 0.9627, 0.1574, 0.9348], ["O", 0.6111, 0.1689, 0.9118], ["O", 0.8889, 0.7407, 0.7556], ["O", 0.6589, 0.5143, 0.8829], ["O", 0.9519, 0.7851, 0.8165], ["Al", 0.4326, 0.7662, 0.8887], ["Al", 0.7879, 0.9766, 0.6768], ["O", 0.1204, 0.1822, 0.9102], ["Al", 0.6369, 0.6576, 0.8909], ["Al", 0.8318, 0.8557, 0.9397], ["O", 0.4127, 0.6694, 0.7805], ["Ti", 0.7116, 0.3065, 0.7748], ["O", 0.4569, 0.0027, 0.9576], ["Al", 0.5361, 0.5288, 0.7206], ["O", 0.8385, 0.4531, 0.9116], ["O", 0.9656, 0.5012, 0.9607], ["Al", 0.2596, 0.2329, 0.9368], ["O", 0.1908, 0.5476, 0.8187], ["O", 0.2829, 0.2759, 0.8028], ["O", 0.6151, 0.1733, 0.7051], ["O", 0.8774, 0.7134, 0.9616], ["O", 0.7879, 0.726, 0.9117], ["Al", 0.3438, 0.9414, 0.8344], ["Al", 0.0028, 0.6722, 0.9483], ["O", 0.0952, 0.2102, 0.7547], ["O", 0.9051, 0.468, 0.805], ["O", 0.6597, 0.3025, 0.9593], ["O", 0.8523, 0.6868, 0.6536], ["O", 0.0107, 0.5501, 0.6521], ["Al", 0.1696, 0.4927, 0.8563], ["O", 0.155, 0.2858, 0.9582], ["O", 0.6492, 0.3022, 0.6534], ["O", 0.2048, 0.0942, 0.8571], ["Al", 0.7028, 0.6846, 0.6732], ["Al", 0.8975, 0.8607, 0.7846], ["O", 0.4692, 0.5665, 0.827], ["O", 0.4798, 0.0145, 0.6529], ["O", 0.3711, 0.7064, 0.9593], ["Al", 0.9481, 0.4142, 0.8893], ["O", 0.3121, 0.8078, 0.9062], ["Al", 0.3985, 0.2113, 0.788], ["O", 0.3804, 0.0536, 0.8035], ["Al", 0.5889, 0.7854, 0.7707], ["Al", 0.3275, 0.0139, 0.6683], ["O", 0.55, 0.1392, 0.7564], ["Al", 0.3741, 0.6767, 0.8184], ["Al", 0.78, 0.9611, 0.8753], ["O", 0.9912, 0.2709, 0.8045], ["O", 0.1715, 0.7974, 0.9619], ["Al", 0.8985, 0.607, 0.8254], ["O", 0.3836, 0.2086, 0.9109], ["O", 0.0024, 0.6649, 0.7075], ["O", 0.1744, 0.8627, 0.6536], ["O", 0.351, 0.1993, 0.7514], ["O", 0.8471, 0.1909, 0.9609], ["O", 0.5004, 0.349, 0.7062], ["O", 0.2138, 0.35, 0.8575], ["Al", 0.3704, 0.1673, 0.8737], ["O", 0.6792, 0.8224, 0.6521], ["O", 0.7988, 0.4399, 0.7488], ["Al", 0.642, 0.1471, 0.6689], ["O", 0.4565, 0.3171, 0.8504], ["O", 0.2044, 0.2043, 0.7009], ["O", 0.9671, 0.0052, 0.9589], ["O", 0.1484, 0.3381, 0.6531], ["O", 0.0241, 0.7248, 0.9116], ["O", 0.5782, 0.336, 0.7908], ["Al", 0.921, 0.124, 0.7397], ["Al", 0.4634, 0.1773, 0.7238], ["O", 0.8579, 0.9488, 0.7533], ["O", 0.473, 0.5029, 0.9592], ["Ti", 0.4677, 0.7557, 0.6883], ["O", 0.9366, 0.6122, 0.8631], ["O", 0.8051, 0.181, 0.7474], ["O", 0.6907, 0.7731, 0.8605], ["O", 0.5875, 0.9243, 0.8841], ["O", 0.4412, 0.0606, 0.8631], ["O", 0.5296, 0.6294, 0.6905], ["O", 0.7266, 0.5996, 0.7107], ["O", 0.9805, 0.3677, 0.8547], ["O", 0.5726, 0.5021, 0.6508], ["O", 0.1804, 0.8423, 0.8513], ["Ti", 0.0782, 0.1866, 0.6757], ["Al", 0.0536, 0.9476, 0.8375], ["O", 0.3404, 0.0308, 0.7049], ["Al", 0.6555, 0.674, 0.8274], ["O", 0.0353, 0.0226, 0.8026], ["Al", 0.3301, 0.834, 0.9446], ["Al", 0.4969, 0.1764, 0.9403], ["O", 0.1236, 0.5589, 0.8878], ["O", 0.3619, 0.4568, 0.7376], ["Al", 0.4995, 0.6622, 0.9472], ["O", 0.6156, 0.6905, 0.744], ["O", 0.9814, 0.0303, 0.6524], ["O", 0.8369, 0.9892, 0.9133]]}, "structure_after_r2scan": {"lattice_angstrom": [[9.567, 5.524, 0.0], [-9.567, 5.524, 0.0], [0.0, 0.0, 45.752]], "sites_fractional": [["Ga", 0.0022, 0.5039, 0.6135], ["Ga", 0.1687, 0.8365, 0.612], ["Ga", 0.9983, 0.0026, 0.6134], ["Ga", 0.1661, 0.3368, 0.614], ["Ga", 0.3381, 0.6718, 0.6163], ["Ga", 0.3361, 0.1714, 0.6119], ["Ga", 0.508, 0.503, 0.6133], ["Ga", 0.6678, 0.8344, 0.6126], ["Ga", 0.4979, 0.9996, 0.6126], ["Ga", 0.6677, 0.3326, 0.6129], ["Ga", 0.8334, 0.6676, 0.6126], ["Ga", 0.8283, 0.1611, 0.6142], ["N", 0.1716, 0.6699, 0.5997], ["N", 0.333, 0.0024, 0.5986], ["N", 0.1677, 0.1694, 0.5997], ["N", 0.3377, 0.5035, 0.6013], ["N", 0.5015, 0.8357, 0.5994], ["N", 0.5026, 0.3348, 0.5984], ["N", 0.6695, 0.6692, 0.5984], ["N", 0.8332, 0.0009, 0.5985], ["N", 0.6658, 0.166, 0.599], ["N", 0.833, 0.5004, 0.5995], ["N", 0.001, 0.8363, 0.5995], ["N", 0.9955, 0.3328, 0.6005], ["Ga", 0.1681, 0.6671, 0.557], ["Ga", 0.3335, 0.0004, 0.5562], ["Ga", 0.1666, 0.1671, 0.5569], ["Ga", 0.3343, 0.5013, 0.5577], ["Ga", 0.4999, 0.8333, 0.5569], ["Ga", 0.5006, 0.3338, 0.5563], ["Ga", 0.6671, 0.6671, 0.5563], ["Ga", 0.8331, 0.0003, 0.5564], ["Ga", 0.6668, 0.1666, 0.5566], ["Ga", 0.8332, 0.5, 0.5568], ["Ga", 0.0, 0.834, 0.5567], ["Ga", 0.9988, 0.3329, 0.5573], ["N", 0.0, 0.5, 0.5425], ["N", 0.1667, 0.8333, 0.5425], ["N", 0.0, 0.0, 0.5425], ["N", 0.1667, 0.3333, 0.5425], ["N", 0.3333, 0.6667, 0.5425], ["N", 0.3333, 0.1667, 0.5425], ["N", 0.5, 0.5, 0.5425], ["N", 0.6667, 0.8333, 0.5425], ["N", 0.5, 0.0, 0.5425], ["N", 0.6667, 0.3333, 0.5425], ["N", 0.8333, 0.6667, 0.5425], ["N", 0.8333, 0.1667, 0.5425], ["Ga", 0.0, 0.5, 0.4997], ["Ga", 0.1667, 0.8333, 0.4997], ["Ga", 0.0, 0.0, 0.4997], ["Ga", 0.1667, 0.3333, 0.4997], ["Ga", 0.3333, 0.6667, 0.4997], ["Ga", 0.3333, 0.1667, 0.4997], ["Ga", 0.5, 0.5, 0.4997], ["Ga", 0.6667, 0.8333, 0.4997], ["Ga", 0.5, 0.0, 0.4997], ["Ga", 0.6667, 0.3333, 0.4997], ["Ga", 0.8333, 0.6667, 0.4997], ["Ga", 0.8333, 0.1667, 0.4997], ["N", 0.1667, 0.6667, 0.4857], ["N", 0.3333, 1.0, 0.4857], ["N", 0.1667, 0.1667, 0.4857], ["N", 0.3333, 0.5, 0.4857], ["N", 0.5, 0.8333, 0.4857], ["N", 0.5, 0.3333, 0.4857], ["N", 0.6667, 0.6667, 0.4857], ["N", 0.8333, 1.0, 0.4857], ["N", 0.6667, 0.1667, 0.4857], ["N", 0.8333, 0.5, 0.4857], ["N", 0.0, 0.8333, 0.4857], ["N", 1.0, 0.3333, 0.4857], ["Ga", 0.1667, 0.6667, 0.443], ["Ga", 0.3333, 1.0, 0.443], ["Ga", 0.1667, 0.1667, 0.443], ["Ga", 0.3333, 0.5, 0.443], ["Ga", 0.5, 0.8333, 0.443], ["Ga", 0.5, 0.3333, 0.443], ["Ga", 0.6667, 0.6667, 0.443], ["Ga", 0.8333, 1.0, 0.443], ["Ga", 0.6667, 0.1667, 0.443], ["Ga", 0.8333, 0.5, 0.443], ["Ga", 0.0, 0.8333, 0.443], ["Ga", 1.0, 0.3333, 0.443], ["N", 0.0, 0.5, 0.429], ["N", 0.1667, 0.8333, 0.429], ["N", 0.0, 0.0, 0.429], ["N", 0.1667, 0.3333, 0.429], ["N", 0.3333, 0.6667, 0.429], ["N", 0.3333, 0.1667, 0.429], ["N", 0.5, 0.5, 0.429], ["N", 0.6667, 0.8333, 0.429], ["N", 0.5, 0.0, 0.429], ["N", 0.6667, 0.3333, 0.429], ["N", 0.8333, 0.6667, 0.429], ["N", 0.8333, 0.1667, 0.429], ["Ga", 0.0, 0.5, 0.3862], ["Ga", 0.1667, 0.8333, 0.3862], ["Ga", 0.0, 0.0, 0.3862], ["Ga", 0.1667, 0.3333, 0.3862], ["Ga", 0.3333, 0.6667, 0.3862], ["Ga", 0.3333, 0.1667, 0.3862], ["Ga", 0.5, 0.5, 0.3862], ["Ga", 0.6667, 0.8333, 0.3862], ["Ga", 0.5, 0.0, 0.3862], ["Ga", 0.6667, 0.3333, 0.3862], ["Ga", 0.8333, 0.6667, 0.3862], ["Ga", 0.8333, 0.1667, 0.3862], ["N", 0.1667, 0.6667, 0.3722], ["N", 0.3333, 1.0, 0.3722], ["N", 0.1667, 0.1667, 0.3722], ["N", 0.3333, 0.5, 0.3722], ["N", 0.5, 0.8333, 0.3722], ["N", 0.5, 0.3333, 0.3722], ["N", 0.6667, 0.6667, 0.3722], ["N", 0.8333, 1.0, 0.3722], ["N", 0.6667, 0.1667, 0.3722], ["N", 0.8333, 0.5, 0.3722], ["N", 0.0, 0.8333, 0.3722], ["N", 1.0, 0.3333, 0.3722], ["H", 0.3333, 1.0, 0.3499], ["H", 0.1667, 0.1667, 0.3499], ["H", 0.3333, 0.5, 0.3499], ["H", 0.5, 0.8333, 0.3499], ["H", 0.6667, 0.6667, 0.3499], ["H", 0.6667, 0.1667, 0.3499], ["H", 0.8333, 0.5, 0.3499], ["H", 0.0, 0.8333, 0.3499], ["H", 1.0, 0.3333, 0.3499], ["Ga", 0.9969, 0.4955, 0.0007], ["Ga", 0.1671, 0.8321, 0.0021], ["Ga", 0.9984, 0.0002, 0.9986], ["Ga", 0.1652, 0.3273, 0.9973], ["Ga", 0.3335, 0.666, 0.0007], ["Ga", 0.3323, 0.1657, 0.0015], ["Ga", 0.4973, 0.4961, 0.9989], ["Ga", 0.6683, 0.8317, 1.0], ["Ga", 0.4987, 0.0019, 0.9988], ["Ga", 0.6654, 0.3316, 0.9995], ["Ga", 0.8344, 0.6691, 0.0006], ["Ga", 0.8328, 0.165, 0.0001], ["N", 0.1659, 0.6628, 0.0144], ["N", 0.3332, 0.9988, 0.0145], ["N", 0.1647, 0.1634, 0.014], ["N", 0.3293, 0.4969, 0.0131], ["N", 0.5016, 0.8357, 0.0132], ["N", 0.5008, 0.3333, 0.014], ["N", 0.6653, 0.6639, 0.014], ["N", 0.8315, 0.998, 0.014], ["N", 0.6648, 0.1643, 0.0138], ["N", 0.8306, 0.499, 0.0141], ["N", 0.0027, 0.8366, 0.0145], ["N", 0.0023, 0.3321, 0.0137], ["Ga", 0.1665, 0.6656, 0.057], ["Ga", 0.3338, 0.0002, 0.057], ["Ga", 0.1658, 0.1663, 0.0564], ["Ga", 0.3322, 0.4988, 0.0561], ["Ga", 0.5008, 0.8345, 0.0564], ["Ga", 0.5009, 0.3343, 0.0566], ["Ga", 0.6662, 0.6659, 0.0565], ["Ga", 0.8333, 0.9998, 0.0565], ["Ga", 0.6663, 0.1662, 0.0564], ["Ga", 0.8325, 0.4999, 0.0566], ["Ga", 0.0003, 0.8346, 0.0568], ["Ga", 0.0012, 0.3334, 0.0563], ["N", 0.0, 0.5, 0.0708], ["N", 0.1667, 0.8333, 0.0708], ["N", 0.0, 0.0, 0.0708], ["N", 0.1667, 0.3333, 0.0708], ["N", 0.3333, 0.6667, 0.0708], ["N", 0.3333, 0.1667, 0.0708], ["N", 0.5, 0.5, 0.0708], ["N", 0.6667, 0.8333, 0.0708], ["N", 0.5, 0.0, 0.0708], ["N", 0.6667, 0.3333, 0.0708], ["N", 0.8333, 0.6667, 0.0708], ["N", 0.8333, 0.1667, 0.0708], ["Ga", 0.0, 0.5, 0.1135], ["Ga", 0.1667, 0.8333, 0.1135], ["Ga", 0.0, 0.0, 0.1135], ["Ga", 0.1667, 0.3333, 0.1135], ["Ga", 0.3333, 0.6667, 0.1135], ["Ga", 0.3333, 0.1667, 0.1135], ["Ga", 0.5, 0.5, 0.1135], ["Ga", 0.6667, 0.8333, 0.1135], ["Ga", 0.5, 0.0, 0.1135], ["Ga", 0.6667, 0.3333, 0.1135], ["Ga", 0.8333, 0.6667, 0.1135], ["Ga", 0.8333, 0.1667, 0.1135], ["N", 0.1667, 0.6667, 0.1275], ["N", 0.3333, 1.0, 0.1275], ["N", 0.1667, 0.1667, 0.1275], ["N", 0.3333, 0.5, 0.1275], ["N", 0.5, 0.8333, 0.1275], ["N", 0.5, 0.3333, 0.1275], ["N", 0.6667, 0.6667, 0.1275], ["N", 0.8333, 1.0, 0.1275], ["N", 0.6667, 0.1667, 0.1275], ["N", 0.8333, 0.5, 0.1275], ["N", 0.0, 0.8333, 0.1275], ["N", 1.0, 0.3333, 0.1275], ["Ga", 0.1667, 0.6667, 0.1703], ["Ga", 0.3333, 1.0, 0.1703], ["Ga", 0.1667, 0.1667, 0.1703], ["Ga", 0.3333, 0.5, 0.1703], ["Ga", 0.5, 0.8333, 0.1703], ["Ga", 0.5, 0.3333, 0.1703], ["Ga", 0.6667, 0.6667, 0.1703], ["Ga", 0.8333, 1.0, 0.1703], ["Ga", 0.6667, 0.1667, 0.1703], ["Ga", 0.8333, 0.5, 0.1703], ["Ga", 0.0, 0.8333, 0.1703], ["Ga", 1.0, 0.3333, 0.1703], ["N", 0.0, 0.5, 0.1843], ["N", 0.1667, 0.8333, 0.1843], ["N", 0.0, 0.0, 0.1843], ["N", 0.1667, 0.3333, 0.1843], ["N", 0.3333, 0.6667, 0.1843], ["N", 0.3333, 0.1667, 0.1843], ["N", 0.5, 0.5, 0.1843], ["N", 0.6667, 0.8333, 0.1843], ["N", 0.5, 0.0, 0.1843], ["N", 0.6667, 0.3333, 0.1843], ["N", 0.8333, 0.6667, 0.1843], ["N", 0.8333, 0.1667, 0.1843], ["Ga", 0.0, 0.5, 0.2271], ["Ga", 0.1667, 0.8333, 0.2271], ["Ga", 0.0, 0.0, 0.2271], ["Ga", 0.1667, 0.3333, 0.2271], ["Ga", 0.3333, 0.6667, 0.2271], ["Ga", 0.3333, 0.1667, 0.2271], ["Ga", 0.5, 0.5, 0.2271], ["Ga", 0.6667, 0.8333, 0.2271], ["Ga", 0.5, 0.0, 0.2271], ["Ga", 0.6667, 0.3333, 0.2271], ["Ga", 0.8333, 0.6667, 0.2271], ["Ga", 0.8333, 0.1667, 0.2271], ["N", 0.1667, 0.6667, 0.2411], ["N", 0.3333, 1.0, 0.2411], ["N", 0.1667, 0.1667, 0.2411], ["N", 0.3333, 0.5, 0.2411], ["N", 0.5, 0.8333, 0.2411], ["N", 0.5, 0.3333, 0.2411], ["N", 0.6667, 0.6667, 0.2411], ["N", 0.8333, 1.0, 0.2411], ["N", 0.6667, 0.1667, 0.2411], ["N", 0.8333, 0.5, 0.2411], ["N", 0.0, 0.8333, 0.2411], ["N", 1.0, 0.3333, 0.2411], ["H", 0.3333, 1.0, 0.2633], ["H", 0.1667, 0.1667, 0.2633], ["H", 0.3333, 0.5, 0.2633], ["H", 0.5, 0.8333, 0.2633], ["H", 0.6667, 0.6667, 0.2633], ["H", 0.6667, 0.1667, 0.2633], ["H", 0.8333, 0.5, 0.2633], ["H", 0.0, 0.8333, 0.2633], ["H", 1.0, 0.3333, 0.2633], ["O", 0.4968, 0.6615, 0.908], ["Al", 0.518, 0.3363, 0.668], ["O", 0.4389, 0.864, 0.8172], ["O", 0.922, 0.1208, 0.701], ["O", 0.6945, 0.1612, 0.8045], ["O", 0.3506, 0.1775, 0.9614], ["Al", 0.3574, 0.3811, 0.8339], ["Al", 0.8279, 0.3277, 0.941], ["Al", 0.3041, 0.5744, 0.749], ["O", 0.6285, 0.9404, 0.7003], ["Al", 0.7907, 0.7862, 0.7309], ["Al", 0.133, 0.7201, 0.8828], ["Al", 0.6409, 0.0593, 0.7319], ["O", 0.8152, 0.843, 0.6952], ["O", 0.9299, 0.2829, 0.9142], ["Al", 0.838, 0.2428, 0.8313], ["Al", 0.1047, 0.1634, 0.8722], ["Al", 0.0958, 0.1931, 0.7933], ["O", 0.7105, 0.2905, 0.8555], ["Al", 0.0532, 0.446, 0.7932], ["Al", 0.5305, 0.0168, 0.79], ["Al", 0.2577, 0.268, 0.7356], ["Al", 0.8623, 0.5942, 0.732], ["O", 0.7717, 0.1116, 0.6537], ["O", 0.5775, 0.9294, 0.7628], ["Ti", 0.014, 0.6919, 0.6699], ["Al", 0.8443, 0.6025, 0.8965], ["O", 0.3633, 0.7066, 0.6555], ["O", 0.3466, 0.6614, 0.8582], ["O", 0.778, 0.1002, 0.8571], ["O", 0.666, 0.7982, 0.9592], ["O", 0.715, 0.5454, 0.8271], ["O", 0.3575, 0.6941, 0.7195], ["O", 0.9552, 0.0037, 0.8596], ["Ti", 0.6233, 0.1057, 0.8769], ["O", 0.7128, 0.7878, 0.7983], ["O", 0.1334, 0.4924, 0.7601], ["Al", 0.641, 0.4028, 0.8523], ["O", 0.3619, 0.1806, 0.6529], ["Al", 0.9622, 0.1534, 0.9343], ["O", 0.6106, 0.1644, 0.9117], ["O", 0.8878, 0.7354, 0.7556], ["O", 0.6582, 0.5089, 0.8829], ["O", 0.951, 0.779, 0.8163], ["Al", 0.432, 0.7618, 0.8884], ["Al", 0.7875, 0.973, 0.6771], ["O", 0.1189, 0.1757, 0.9099], ["Al", 0.636, 0.6522, 0.8906], ["Al", 0.8313, 0.8525, 0.9392], ["O", 0.4122, 0.6641, 0.7805], ["Ti", 0.7106, 0.3021, 0.775], ["O", 0.4558, 0.0002, 0.9575], ["Al", 0.536, 0.5252, 0.7208], ["O", 0.8382, 0.4497, 0.9113], ["O", 0.9646, 0.4986, 0.9606], ["Al", 0.2582, 0.2278, 0.9362], ["O", 0.1897, 0.5419, 0.8186], ["O", 0.2825, 0.2712, 0.8029], ["O", 0.6151, 0.1688, 0.7055], ["O", 0.8779, 0.7115, 0.9615], ["O", 0.7871, 0.7218, 0.9115], ["Al", 0.344, 0.9362, 0.8342], ["Al", 0.0023, 0.6694, 0.9479], ["O", 0.0957, 0.2053, 0.7548], ["O", 0.9042, 0.4619, 0.8048], ["O", 0.6595, 0.2994, 0.9592], ["O", 0.8519, 0.6853, 0.6536], ["O", 0.0109, 0.5495, 0.6523], ["Al", 0.1687, 0.4872, 0.8562], ["O", 0.1549, 0.2816, 0.958], ["O", 0.6486, 0.2983, 0.6536], ["O", 0.2041, 0.0885, 0.8569], ["Al", 0.7025, 0.6818, 0.6734], ["Al", 0.8973, 0.8557, 0.7846], ["O", 0.4688, 0.5613, 0.827], ["O", 0.479, 0.0133, 0.6531], ["O", 0.3723, 0.7054, 0.9593], ["Al", 0.9468, 0.4095, 0.889], ["O", 0.3109, 0.8028, 0.9061], ["Al", 0.3977, 0.2062, 0.7882], ["O", 0.3809, 0.0494, 0.8036], ["Al", 0.5886, 0.7805, 0.7709], ["Al", 0.3266, 0.0116, 0.6687], ["O", 0.5493, 0.1341, 0.7566], ["Al", 0.3732, 0.6708, 0.8185], ["Al", 0.7797, 0.9557, 0.875], ["O", 0.9903, 0.2649, 0.8044], ["O", 0.1712, 0.7943, 0.9617], ["Al", 0.8974, 0.601, 0.8251], ["O", 0.3831, 0.2044, 0.9106], ["O", 0.0013, 0.6611, 0.7074], ["O", 0.1734, 0.8619, 0.6536], ["O", 0.3509, 0.1947, 0.7515], ["O", 0.8479, 0.1888, 0.9607], ["O", 0.5013, 0.3456, 0.7065], ["O", 0.2133, 0.3446, 0.8575], ["Al", 0.3699, 0.1618, 0.8735], ["O", 0.6791, 0.8195, 0.6522], ["O", 0.7967, 0.4348, 0.7488], ["Al", 0.6417, 0.1435, 0.6692], ["O", 0.4561, 0.3121, 0.8504], ["O", 0.2056, 0.2019, 0.701], ["O", 0.9658, 0.0012, 0.9588], ["O", 0.1468, 0.3349, 0.6534], ["O", 0.024, 0.7211, 0.9113], ["O", 0.5772, 0.3314, 0.7907], ["Al", 0.9215, 0.119, 0.74], ["Al", 0.4635, 0.1732, 0.724], ["O", 0.857, 0.9436, 0.7534], ["O", 0.4733, 0.5015, 0.9595], ["Ti", 0.4668, 0.7517, 0.6886], ["O", 0.9356, 0.6073, 0.8628], ["O", 0.8053, 0.1755, 0.7476], ["O", 0.6908, 0.7676, 0.8603], ["O", 0.5877, 0.9196, 0.884], ["O", 0.4414, 0.0556, 0.863], ["O", 0.529, 0.6257, 0.6907], ["O", 0.7258, 0.5955, 0.7106], ["O", 0.9796, 0.3622, 0.8546], ["O", 0.5717, 0.4996, 0.651], ["O", 0.1808, 0.8379, 0.8513], ["Ti", 0.0774, 0.1839, 0.6762], ["Al", 0.0528, 0.9414, 0.8372], ["O", 0.3392, 0.0276, 0.7052], ["Al", 0.6552, 0.6681, 0.8273], ["O", 0.0355, 0.0172, 0.8024], ["Al", 0.3298, 0.8314, 0.9443], ["Al", 0.4967, 0.1738, 0.94], ["O", 0.1222, 0.5537, 0.8876], ["O", 0.3623, 0.4522, 0.7379], ["Al", 0.4994, 0.6597, 0.9469], ["O", 0.6152, 0.6869, 0.7439], ["O", 0.981, 0.0277, 0.6528], ["O", 0.8353, 0.9853, 0.9131]]}, "definitions": "The barrier for holes is the channel's valence edge less the insulator's, and that for electrons is the insulator's conduction edge less the channel's. By our own rule, the glass's valence edge passes over one filled level for every 20 anions, which in oxides usually puts it 0.2 to 0.7 eV under the highest, and with nitrogen can put it further. Its conduction edge passes over up to as many empty levels that are spread over fewer than ten atoms.", "run_times": ["r²SCAN and HSE06 on the channel's crystal (4 atoms): 11 s on 16 vCPUs (Intel Xeon).", "melt, quench and vibrations of the glass with PET-MAD, 6 runs (125 atoms): 1,057 to 2,979 s each on 4 vCPUs (AMD EPYC, Intel Xeon).", "r²SCAN relaxation of the glass in the DFT code, 6 runs (125 atoms): 115 to 722 s each on 16 vCPUs (AMD EPYC, Intel Xeon).", "levels of the glass in the DFT code, once with HSE06 and twice with dielectric-dependent PBE0, 6 runs (125 atoms): 191 to 329 s each on 16 vCPUs (AMD EPYC).", "melt and quench of the insulator on the channel with PET-MAD, 10 runs (302 atoms): 1,320 to 2,757 s each on 16 vCPUs (AMD EPYC).", "r²SCAN relaxation of the stack in the DFT code, 10 runs (392 atoms): 227 to 658 s each on 16 vCPUs (AMD EPYC, Intel Xeon)."]}